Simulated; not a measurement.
{"formula": "ReSbOF9", "space_group": "P2_1/c", "property": "Bader charges", "method": {"name": "r²SCAN+rVV10, with Bader's analysis of the density", "program": "our DFT code", "known_error": "In our tests on over 100 crystals, our DFT code's and VASP's mean charges of an element differed by 0.01 e in the median, and by about 0.3 e at most, in perchlorates, where our DFT code's match a calculation with all the electrons."}, "notes": ["Sites are numbered by element in the order of the structure's list, and are given only where an element's atoms differ by 0.05 e or more.", "A Bader charge is not an oxidation state: in a salt it's usually smaller, and in an alloy it also counts how the atoms share the space.", "Our own script averages the atoms' charges, and gives any maximum of the density on a bond between two like atoms of a non-metal or metalloid to those atoms.", "The values leave out spin–orbit coupling.", "The remaining notes are on the crystal's structure and ground state.", "Without a U, the gap in r²SCAN+rVV10 of a compound with moments on an open d shell can be several times too narrow.", "With spin–orbit coupling a gap in r²SCAN+rVV10 is usually too narrow, so it needn't be nearer the real one than the gap without.", "The magnetic orders were compared without spin–orbit coupling, which is strong on Re, and can change which is lowest.", "r²SCAN+rVV10 can choose the wrong magnetic order, or give one to a crystal that really has none."], "caution": "The crystal's structure or ground state is in some doubt; see the notes after the results.", "values": {"mean_charges_e": {"Re": 3.02, "Sb": 3.38, "O": -0.61, "F": -0.64}, "charges_of_unlike_sites_e": {"F1": -0.56, "F2": -0.54, "F3": -0.68, "F4": -0.67, "F5": -0.68, "F6": -0.69, "F7": -0.68, "F8": -0.72, "F9": -0.57}, "mean_basin_volumes_Å3": {"Re": 9.8, "Sb": 8.4, "O": 14.4, "F": 14.0}}, "structure": {"cell": {"a": 5.369, "b": 9.815, "c": 12.208, "beta": 98.66}, "sites": [["Re", "4e", 0.1633, 0.0222, 0.2885], ["Sb", "4e", 0.4878, 0.7398, 0.5033], ["O", "4e", -0.0088, 0.156, 0.2472], ["F", "4e", 0.0569, 0.0851, 0.6464], ["F", "4e", 0.113, 0.589, 0.6667], ["F", "4e", 0.226, 0.6648, 0.0527], ["F", "4e", 0.2266, 0.1806, 0.0517], ["F", "4e", 0.2928, 0.5912, 0.4497], ["F", "4e", 0.2948, 0.091, 0.4424], ["F", "4e", 0.3969, 0.1744, 0.8547], ["F", "4e", 0.4104, 0.6527, 0.8679], ["F", "4e", 0.4812, 0.0621, 0.2559]], "relaxed_in": "r²SCAN+rVV10", "starting_structure": "a calculated one from the Materials Project"}, "ground_state": {"method": "r²SCAN+rVV10", "program": "our DFT code", "energy_above_hull_meV_per_atom": 6, "magnetic_order": "antiferromagnetic", "kind_of_order_is_decided_in_this_method": false}, "notes_on_the_results": {"notes": ["The remaining notes are on the crystal's structure and ground state.", "The magnetic order is undecided, since the lowest states are too close to rank with confidence.", "The ground state's band edges weren't searched for again with spin–orbit coupling, so its gap with that may be too wide."]}, "run_times": {"this_property": ["Our DFT code, r²SCAN+rVV10 single point with Bader charges (48 atoms, 72 k-points, spin-polarised): 3.6 min on 16 vCPUs (Intel Xeon)."]}}